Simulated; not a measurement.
{"formula": "BaBi4O6Br2", "space_group": "I4/mmm", "property": "Bader charges", "method": {"name": "r²SCAN+rVV10, with Bader's analysis of the density", "program": "our DFT code", "known_error": "In our tests on over 100 crystals, our DFT code's and VASP's mean charges of an element differed by 0.01 e in the median, and by about 0.3 e at most, in perchlorates, where our DFT code's match a calculation with all the electrons."}, "notes": ["Sites are numbered by element in the order of the structure's list, and are given only where an element's atoms differ by 0.05 e or more.", "A Bader charge is not an oxidation state: in a salt it's usually smaller, and in an alloy it also counts how the atoms share the space.", "Our own script averages the atoms' charges, and gives any maximum of the density on a bond between two like atoms of a non-metal or metalloid to those atoms.", "Electrons between the atoms, as in an electride, count as an atom's unless the density has a maximum there.", "The values leave out spin–orbit coupling."], "caution": "The crystal's structure or ground state is in some doubt; see the notes after the results.", "structure": {"cell": {"a": 3.965, "c": 32.34}, "sites": [["Ba", "2a", 0, 0, 0], ["Bi", "4e", 0, 0, 0.2878], ["Bi", "4e", 0, 0, 0.4146], ["O", "4d", 0, 0.5, 0.25], ["O", "8g", 0, 0.5, 0.0568], ["Br", "4e", 0, 0, 0.1643]], "relaxed_in": "r²SCAN+rVV10", "starting_structure": "a calculated one from the Materials Project"}, "values": {"mean_charges_e": {"Ba": 1.59, "Bi": 1.8, "O": -1.25, "Br": -0.66}, "charges_of_unlike_sites_e": {"Bi1": 1.84, "Bi2": 1.77}, "mean_basin_volumes_Å3": {"Ba": 23.1, "Bi": 20.9, "O": 14.0, "Br": 31.8}}, "ground_state": {"method": "r²SCAN+rVV10", "program": "our DFT code", "energy_above_hull_meV_per_atom": 136, "magnetic_order": "none"}, "notes_on_the_results": {"notes": ["The remaining notes are on the crystal's structure and ground state.", "The ground state's bands, in r²SCAN+rVV10, touch or overlap only slightly, and that functional can close a real gap.", "Spin–orbit coupling takes the ground state's density of states at the Fermi level from 0.10 to 0.14 per eV per atom."]}, "run_times": {"this_property": ["Our DFT code, r²SCAN+rVV10 single point with Bader charges (13 atoms, 324 k-points): 50 s on 4 vCPUs (AMD EPYC)."]}}